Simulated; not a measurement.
{"formula": "Ca2BiVO6", "space_group": "Cmc2_1", "property": "point defect", "of": {"defect": "Bi on Ca's site"}, "method": {"name": "HSE06 supercell at one k-point, with the atoms held where r²SCAN left them after a search in PBEsol, and corrected for its size", "program": "VASP 6.6.1, with our DFT code for the band gap and the permittivities, and pydefect 0.10.1 for the correction", "known_error": "This sort of defect wasn't checked systematically, but donors' levels deeper than 0.1 eV were 0.3 eV from measured ones on average, and anion vacancies' 0.5 eV."}, "notes": ["Charges from +3 to −1 were calculated, in a supercell of 80 atoms whose images lie 10.5 Å apart. There, at one mean-value k-point, away from Γ, VASP relaxed 18 defect structures with PBEsol, and then, with r²SCAN, the best at each charge that the defect held. A relaxation stops, often at its first step in the second functional, once it is predicted to gain under 4 meV more in the first or 8 meV in the second, and that gain is counted. One that runs out of steps may have up to 50 meV left. The size correction (after Kumagai and Oba) uses a static permittivity of 9.9 to 15.7 by axis.", "VASP then ran HSE06 on three of the defect's structures and on the perfect cell, with the atoms held. Those are the states that were stable in r²SCAN or might become so, and the hybrid hasn't tested any other charge. The valence-band top is the perfect cell's highest level, moved by r²SCAN's step from its k-point to the true top, and the gap of 4.2 eV is HSE06's by our DFT code. These values leave out spin–orbit coupling, which hardly changes the ground state's gap.", "Only the nearest neighbours are listed, so longer bonds may be left out."], "caution": "Some of these results are doubtful; see the notes after them.", "values": {"host_band_gap_eV": 4.2, "stable_charges": [1, 0, -1], "transition_levels": [{"charges": "+1/0", "above_valence_band_eV": 2.77, "below_conduction_band_eV": 1.43}, {"charges": "0/-1", "above_valence_band_eV": 4.14, "below_conduction_band_eV": 0.06}]}, "structure": {"cell": {"a": 8.877, "b": 11.937, "c": 5.545}, "sites": [["Ca", "8b", 0.1965, 0.1064, 0], ["Bi", "4a", 0, 0.4099, 0.0139], ["V", "4a", 0, 0.1836, 0.4523], ["O", "4a", 0, 0.0534, 0.3216], ["O", "4a", 0, 0.1825, 0.7621], ["O", "8b", 0.1525, 0.496, 0.7532], ["O", "8b", 0.1559, 0.2475, 0.3343]], "relaxed_in": "r²SCAN", "starting_structure": "a calculated one from the Materials Project"}, "ground_state": {"method": "r²SCAN", "program": "our DFT code", "energy_above_hull_meV_per_atom": 0, "magnetic_order": "none"}, "notes_on_the_results": {"notes": ["As the Fermi level rises through the gap, the defect's charge goes from +1 to 0, then −1. (+1/0) lies 2.77 eV above the valence-band top and 1.43 eV below the conduction-band bottom. (0/−1) lies 4.14 eV above the valence-band top and 0.06 eV below the conduction-band bottom.", "Counting from the valence-band top, the study from r²SCAN's energies, in the same gap, has (+1/0) at 3.05 eV; (0/−1) at 3.80 eV.", "At a charge of +1, it has 7 O at 2.20 to 2.66 Å, where Ca had 7 O at 2.29 to 2.77 Å. At a charge of 0, with one unpaired electron and 92% of the atoms' spin on one V, it has 6 O at 2.20 to 2.76 Å, where Ca had 7 O at 2.29 to 2.77 Å (of which 1 O is now 2.85 Å away). At a charge of −1, it has 4 O at 2.26 to 2.56 Å, where Ca had 7 O at 2.29 to 2.77 Å (of which 3 O are now 2.94 to 3.25 Å away), and lies 0.9 Å off the site.", "At a charge of 0, HSE06 leaves a force of 0.9 eV/Å, net of any in the perfect cell, on an atom, so that state might gain up to some tenths of an eV by relaxing.", "The level (0/−1) lies so near the conduction-band bottom that the charge −1 may not be stable. In the study in r²SCAN, the last electron at a charge of −1 is bound hardly more deeply, if at all, than one that traps itself in the perfect crystal, which gains 0.94 eV with its self-interaction avoided. So it may belong or pass to the host, and that charge may not be stable. In such a compound of Bi and V, HSE06's gap may be too wide as well as too narrow, and the levels' depths err with it.", "The remaining notes are on the crystal's structure and ground state.", "Without spin–orbit coupling, a wide gap in r²SCAN of an oxide of Bi is typically within about 10% of the measured edge of absorption."]}, "run_times": {"this_property": ["Our DFT code, r²SCAN single point (20 atoms, 36 k-points): 10 s on 4 vCPUs (AMD EPYC 9R45).", "Our DFT code, HSE06 single point with band energies (20 atoms, 36 k-points, bands at 4 k-points): 1.8 min on 16 vCPUs (AMD EPYC).", "Our DFT code, r²SCAN single point with band energies (20 atoms, 64 k-points, bands at 4 k-points): 21 s on 4 vCPUs (Intel Xeon 6975P-C).", "Our DFT code, r²SCAN DFPT Γ-point phonons, permittivity and Born charges with their ground state (20 atoms, 36 k-points, further k-points of its own for the field's response): 6 s on one H100 GPU.", "pydefect, finite-size charge corrections, 19 runs: 2 to 3 s each on 4 vCPUs, summing to 45 s.", "Its runs, timed or not, include those on the perfect crystal, and the semilocal search for the defect's structures."]}}